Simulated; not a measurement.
{"formula": "La2Pd5Cu5", "space_group": "Pmmm", "property": "relaxed structure and formation energy", "method": {"name": "r²SCAN", "program": "dft", "known_error": "On alloys and other crystals with few anions or none in our tests, it missed measured formation enthalpies by 0.05 eV per atom and volumes by 1.5% on average. Its competing phases and elements may have used any of our builds. Put on one zero, their energies agreed within 0.13 meV per atom in nine of ten, but about one magnetic run in fifty ended in another state."}, "notes": ["The hull is built from a list of measured and predicted phases of these elements, in the same method. Most of those were relaxed by a learned potential and then loosely by DFT, which in a few left the potential's cell as it was.", "In our tests the cohesive energies of 22 transition metals missed by 0.4 eV per atom on average, and a compound carries its elements' errors in proportion.", "The states at the Fermi level are averaged over about 0.1 eV.", "A label such as La1 counts that element's sites, in the structure's order.", "The formation energy is relative to double hcp La, fcc Pd (ferromagnetic in r²SCAN, unlike the real metal; the moments lower that metal by about 10 meV per Pd atom) and fcc Cu."], "structure": {"cell": {"a": 4.074, "b": 5.472, "c": 9.086}, "sites": [["La", "1a", 0, 0, 0], ["La", "1g", 0, 0.5, 0.5], ["Pd", "1d", 0.5, 0, 0.5], ["Pd", "4v", 0.5, 0.2503, 0.241], ["Cu", "1f", 0.5, 0.5, 0], ["Cu", "2q", 0, 0, 0.3325], ["Cu", "2r", 0, 0.5, 0.1524]], "relaxed_in": "r²SCAN", "before_relaxation": {"source": "a guess, made by putting other elements into a known structure and scaling its cell", "space_group": "Pmmm", "cell": {"a": 4.136, "b": 5.337, "c": 9.184}, "sites": [["La", "1a", 0, 0, 0], ["La", "1g", 0, 0.5, 0.5], ["Pd", "1d", 0.5, 0, 0.5], ["Pd", "4v", 0.5, 0.2489, 0.2509], ["Cu", "1f", 0.5, 0.5, 0], ["Cu", "2q", 0, 0, 0.3335], ["Cu", "2r", 0, 0.5, 0.1705]]}}, "values": {"formation_energy_eV_per_atom": -0.505, "energy_above_hull_meV_per_atom": 7, "cohesive_energy_eV_per_atom": 4.49, "band_gap_eV": 0.0, "states_at_fermi_level_per_eV_per_atom": 0.37, "unenhanced_sommerfeld_coefficient_mJ_per_K2_per_mol_of_atoms": 0.87, "density_g_per_cm3": 9.24, "volume_Å3_per_atom": 16.88, "magnetic_order": "none", "dimensions_of_bonding": 3, "is_polar": false, "nearest_neighbours_Å": {"Cu–Cu": 2.46, "Pd–Cu": 2.54, "La–Cu": 3.02}, "neighbours": {"La1": "10 Cu (2 at 3.02, 4 at 3.07 and 4 at 3.41 Å) and 8 Pd at 3.29 Å", "La2": "6 Cu (4 at 3.13 and 2 at 3.16 Å) and 12 Pd (8 at 3.40 and 4 at 3.41 Å)", "Pd1": "4 Cu at 2.54 Å, 4 Pd at 2.72 Å and 4 La at 3.41 Å [icosahedron]", "Pd2": "5 Cu (3 at 2.58 and 2 at 2.59 Å), 3 Pd (1 at 2.72, 1 at 2.73 and 1 at 2.74 Å) and 4 La (2 at 3.29 and 2 at 3.40 Å) [icosahedron]", "Cu1": "4 Cu at 2.46 Å, 4 Pd at 2.58 Å and 4 La at 3.41 Å [icosahedron]", "Cu2": "6 Pd (2 at 2.54 and 4 at 2.59 Å), 3 La (1 at 3.02 and 2 at 3.13 Å) and 3 Cu (1 at 3.04 and 2 at 3.19 Å)", "Cu3": "5 Cu (2 at 2.46, 1 at 2.77 and 2 at 3.19 Å), 4 Pd at 2.58 Å and 3 La (2 at 3.07 and 1 at 3.16 Å)"}, "lowest_mixture_of_other_formulas": [{"formula": "LaPd2Cu3", "space_group": "Cmmm", "share_of_atoms": 0.5, "formation_energy_eV_per_atom": -0.465, "structure_is_by_analogy": true}, {"formula": "La4Pd12Cu", "space_group": "Im-3m", "share_of_atoms": 0.354, "formation_energy_eV_per_atom": -0.788, "structure_is_by_analogy": true}, {"formula": "Cu", "share_of_atoms": 0.146}], "energy_above_that_mixture_meV_per_atom": 7}, "notes_on_the_results": {"notes": ["DFT reaches this structure both by itself and after a learned potential has taken the relaxation's first steps. No distortion of lower symmetry was looked for, except any that an order of spins or orbitals brings, so the crystal may be unstable against one.", "No lower state came from starting with parallel spins."]}, "run_times": {"relaxation_and_ground_state": ["The learned potential PET-MAD, first guess at the structure, which DFT may not use (12 atoms): 12 s on 4 vCPUs (AMD EPYC).", "r²SCAN single point, 6 runs (12 atoms): from 19 s (150 k-points, light settings) to 65 s (432 k-points) on 4 vCPUs (Intel Xeon), summing to 3.8 min.", "r²SCAN relaxation, 3 runs (12 atoms): from 9 s (105 k-points, 5 steps) to 20 s (432 k-points, 4 steps) on 16 vCPUs (Intel Xeon), summing to 43 s.", "r²SCAN single point with band energies (12 atoms, 210 k-points, bands at 209 k-points): 27 s on 16 vCPUs (Intel Xeon).", "Together these used 35 vCPU-minutes."]}}